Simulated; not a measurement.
{"formula": "Li5Zr3S8", "space_group": "R-3m", "property": "orbital make-up of the electronic states", "method": {"name": "r²SCAN, with Löwdin's projections of the states", "program": "our DFT code", "known_error": "In our tests on 61 crystals, our DFT code and VASP agreed within 0.05 eV on a centre and 1 point on a share nine times in ten, but another choice of orbitals often changes a share by 10 to 60% of itself, and typically moves a centre by 0.1 eV, or by 0.3 for an early metal's d and 0.7 for a metal's p."}, "notes": ["Our DFT code projects the states on free atoms' orbitals, made orthogonal by Löwdin's method, and our own script averages over energy, so counts and shares are approximate.", "A shell's centre is the mean energy of the middle 80% of its filled states, over all its element's atoms, and its marks are the means around their 10% and 90% points. Its count includes its share of the bonds, so a formally empty shell has one too.", "Energies are from the Fermi level, and states are counted down to −17 eV. A shell may have gaps between its marks, so its centre is a mean and needn't be a level. Weight in a distant band can pull a mark far out, and the centre too.", "Densities of states are of both spins, and are converged to about 5%, except beside narrow peaks and in dips. Those at the Fermi level are averaged over about 0.1 eV, so beside a steep edge they take in its tail.", "The rest of the states lies in shells that aren't named, such as most elements' outer s, or in no orbital, as between the atoms. Most metals' empty p shells aren't projected on, so their neighbours' counts and shares take in part of that weight."], "structure": {"cell": {"a": 7.348, "c": 18.253}, "sites": [["Li", "3a", 0, 0, 0], ["Li", "3b", 0, 0, 0.5], ["Li", "9d", 0.5, 0, 0.5], ["Zr", "9e", 0.5, 0, 0], ["S", "6c", 0, 0, 0.2504], ["S", "18h", 0.164, 0.836, 0.5861]], "relaxed_in": "r²SCAN", "starting_structure": "a calculated one from the Alexandria database"}, "values": {"filled_shells": {"Zr 4d": {"electrons_per_atom": 2.7, "centre_eV": null, "lower_mark_eV": null, "upper_mark_eV": -1.4}, "S 3p": {"electrons_per_atom": 4.9, "centre_eV": -3.88, "lower_mark_eV": -5.5, "upper_mark_eV": -2.3}}, "states_at_the_fermi_level_per_eV_per_atom": 0.28, "mean_states_per_eV_per_atom_in_ranges_from_the_fermi_level": {"−1.5 to 0 eV": 0.042, "−0.3 to 0 eV": 0.19, "0 to 0.3 eV": 0.32, "0 to 1.5 eV": 0.38}, "shares_at_the_fermi_level_percent": {"Zr 4d": 78, "S 3p": 15, "the rest": 7}, "states_at_the_fermi_level_per_eV_per_atom_of_its_element": {"Zr 4d": 1.15, "S 3p": 0.082}}, "ground_state": {"method": "r²SCAN", "program": "our DFT code", "energy_above_hull_meV_per_atom": 15, "magnetic_order": "none"}, "notes_on_the_results": {"notes": ["Part of Zr 4d lies far down, among the s bands, which pull its lower mark down to −10.9 eV, and can pull its centre too, which comes out at −4.67 eV, so neither is given as a value.", "Within 1.5 eV of the Fermi level the density of states, per eV and atom and averaged over about 0.1 eV, is highest (0.87) at +1.40 eV. Unaveraged, it is under 0.002, as in a gap or a very light band, from about −1.69 to −0.44 eV."]}, "run_times": {"this_property": ["Our DFT code, r²SCAN single point with density of states (16 atoms, 6×6×6 k-mesh, 11×11×11 k-mesh for the density of states): 25 s on 16 vCPUs (Intel Xeon)."]}}